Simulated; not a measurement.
{"formula": "YIrSi3", "space_group": "I4mm", "property": "surface energy and work function", "of": {"face": "(1 0 1)", "terminations": ["half a plane of Y, with Si at 0.89 Å beneath it as cut", "half a plane of Y, with Si at 1.03 Å beneath it as cut"]}, "method": {"name": "r²SCAN on a slab", "program": "dft", "known_error": "In our r²SCAN tests, work functions were 0.2 eV too low on average and up to 0.7 (37 faces of 16 crystals), and five elements' mean surface energies within 21% of measurement; compounds' are untested."}, "notes": ["The surface stress is rough: in our test on one face of a metal, it went from 0.8 to 1.9 N/m with the mesh and the thickness.", "The cut leaves half of one plane on each side, and a face that ends in a whole plane can have very different values.", "The cut breaks 27.0 Y–Si (3.06 to 3.34 Å), 11.3 Y–Ir (3.32 to 3.38 Å), 4.5 Ir–Si (2.36 Å) and 4.5 Si–Si (2.55 Å) bonds per nm², for the two new faces together.", "The slab's two sides differ, so its energy and stress are their means, and any pair of numbers is in the order of the terminations.", "The slab is bare and stoichiometric. A learned potential (PET-OMat) chose its cut and starting positions, from which r²SCAN relaxed it, with its middle held. A reconstruction may have been missed, and no other thickness was tried.", "The values leave out spin–orbit coupling."], "values": {"mean_surface_energy_J_per_m2": 1.43, "work_function_eV": [3.44, 3.13], "mean_tensile_surface_stress_averaged_over_directions_N_per_m": 1.5, "outer_atoms_move_out_from_slab_middle_A": [{"Y": -0.38}, {"Y": -0.49}]}, "structure": {"cell": {"a": 4.173, "c": 9.785}, "sites": [["Y", "2a", 0, 0, 0], ["Ir", "2a", 0, 0, 0.3452], ["Si", "2a", 0, 0, 0.5826], ["Si", "4b", 0, 0.5, 0.2329]], "relaxed_in": "r²SCAN", "starting_structure": "a calculated one from the Materials Project", "slab": {"atoms": 40, "thickness_A": 15.4, "surface_cell": {"a": 5.71, "b": 8.21, "gamma": 108.9}}}, "ground_state": {"method": "r²SCAN", "program": "dft", "energy_above_hull_meV_per_atom": 5, "magnetic_order": "none"}, "notes_on_the_results": {"notes": ["Another cut of this face gives 1.37 J/m², as the mean of its two sides."]}, "run_times": {"this_property": ["The learned potential PET-OMat, first guess at the structure, which DFT may not use (5 atoms): 8 s on 4 vCPUs (Intel Xeon).", "The learned potential PET-OMat, screening and relaxations of candidate slabs, 3 runs (at most 112 atoms): from 30 s (1 face) to 4.1 min (12 faces) on 16 vCPUs (AMD EPYC), summing to 5.3 min.", "r²SCAN relaxation in a fixed cell, 5 runs (cell with vacuum): from 9 s (15 atoms, 81 k-points, 4 steps) to 93 s (40 atoms, 35 k-points, 5 steps) on 16 vCPUs (AMD EPYC), summing to 4.4 min.", "r²SCAN single point, 7 runs: from 21 s (5 atoms, 2,496 k-points) to 1.8 min (40 atoms, 70 k-points, cell with vacuum) on 16 vCPUs (AMD EPYC), summing to 6.5 min.", "r²SCAN single point, 3 runs: from 21 s (15 atoms, 169 k-points, cell with vacuum) to 39 s (5 atoms, 2,873 k-points) on 4 vCPUs (AMD EPYC), summing to 94 s.", "Together these used 4.4 vCPU-hours.", "These runs were for 5 cuts of its faces together."]}}